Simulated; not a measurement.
{"formula": "Ca6HfO8", "space_group": "Fm-3m", "property": "surface energy and band edges", "of": {"face": "(1 0 0)", "terminations": ["Ca2HfO4, with O at 2.10 Å beneath it as cut", "O, with Ca4O2 at 0.28 Å beneath it as cut"]}, "method": {"name": "r²SCAN on a slab, with HSE06 for the band edges that are marked so", "program": "dft", "known_error": "In our tests on ten faces, ionisation energies were on average 0.4 eV off in HSE06 and 0.8 in r²SCAN, and up to 1.1 and 1.7 too low (MgO), and seven faces' affinities 0.3 and 0.4 eV off on average, and up to 0.9 and 1.2; the surface energy is untested."}, "notes": ["The band edges are the crystal's own, and leave out the face's states in the gap, which either side may hold.", "The cut breaks 13.2 Ca–O (2.38 to 2.40 Å) and 2.2 Hf–O (2.10 Å) bonds per nm², for the two new faces together.", "The slab's two sides differ, so its energy and stress are their means, and any pair of numbers is in the order of the terminations.", "The slab is bare and stoichiometric. A learned potential (PET-OMat) chose its cut and starting positions, from which r²SCAN relaxed it, with its middle held. A reconstruction may have been missed.", "The values leave out spin–orbit coupling.", "The remaining notes are on the crystal's structure and ground state.", "The gap in r²SCAN is typically 20 to 30% too narrow, by our tests."], "caution": "Some of these results are doubtful; see the notes after them.", "values": {"mean_surface_energy_J_per_m2": 0.84, "ionisation_energy_eV": [5.1, 4.79], "electron_affinity_eV": [0.4, 0.09], "ionisation_energy_hse06_eV": [5.76, 5.44], "electron_affinity_hse06_eV": [-0.09, -0.4], "filled_surface_states_above_valence_top_eV": 0.38, "empty_surface_states_below_conduction_bottom_eV": 0.71, "mean_tensile_surface_stress_averaged_over_directions_N_per_m": 1.4, "outer_atoms_move_out_from_slab_middle_A": [{"Ca": 0.06, "Hf": -0.2, "O": -0.06}, {"O": -0.06}]}, "structure": {"cell": {"a": 9.529}, "sites": [["Ca", "24d", 0, 0.25, 0.25], ["Hf", "4a", 0, 0, 0], ["O", "8c", 0.25, 0.25, 0.25], ["O", "24e", 0.2202, 0, 0]], "relaxed_in": "r²SCAN", "starting_structure": "a calculated one from the Materials Project", "slab": {"atoms": 75, "thickness_A": 23.8, "surface_cell": {"a": 6.74, "b": 6.74, "gamma": 90.0}}}, "ground_state": {"method": "r²SCAN", "program": "dft", "energy_above_hull_meV_per_atom": 12, "magnetic_order": "none"}, "notes_on_the_results": {"notes": ["The lowest of the face's empty states lies only 0.80 eV under the lower of the two vacuum levels. If it's on that side, it may reach well outside the face."]}, "run_times": {"this_property": ["The learned potential PET-OMat, first guess at the structure, which DFT may not use (15 atoms): 10 s on 4 vCPUs (AMD EPYC).", "The learned potential PET-OMat, screening and relaxations of candidate slabs, 2 runs (at most 128 atoms): 56 s (1 face) and 2.6 min (7 faces) on 16 vCPUs.", "r²SCAN single point, 10 runs (cell with vacuum): from 24 s (75 atoms, 9 k-points) to 2.4 min (120 atoms, 9 k-points) on 16 vCPUs (AMD EPYC), summing to 13 min.", "r²SCAN single point, 4 runs: from 8 s (15 atoms, 54 k-points) to 31 s (45 atoms, 9 k-points, cell with vacuum) on 4 vCPUs (AMD EPYC), summing to 81 s.", "r²SCAN relaxation in a fixed cell, 6 runs (cell with vacuum): from 23 s (45 atoms, 9 k-points, 5 steps) to 82 s (120 atoms, 4 k-points, 5 steps) on 16 vCPUs (AMD EPYC), summing to 5.2 min.", "r²SCAN single point with band energies, 3 runs (9 k-points, bands at 10 k-points, cell with vacuum): from 62 s (75 atoms) to 4.2 min (120 atoms) on 16 vCPUs, summing to 8.8 min.", "r²SCAN single point with band energies (15 atoms, 3×3×3 k-mesh, bands at 1 k-point): 6 s on 4 vCPUs (AMD EPYC).", "HSE06 single point (15 atoms, 3×3×3 k-mesh): 8 s on 16 vCPUs (AMD EPYC).", "HSE06 single point (45 atoms, 4 k-points, cell with vacuum): 5.4 min on 16 vCPUs (AMD EPYC).", "HSE06 single point, 2 runs (75 atoms, 4 k-points, cell with vacuum): 30 to 36 min each on 32 vCPUs (AMD EPYC).", "Together these used 45 vCPU-hours.", "These runs were for 3 cuts of its faces together."]}}